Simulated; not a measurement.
{"formula": "Ca3RhAs2", "space_group": "Pnma", "property": "orbital make-up of the electronic states", "method": {"name": "r²SCAN, with Löwdin's projections of the states", "program": "our DFT code", "known_error": "In our tests on 61 crystals, our DFT code and VASP agreed within 0.05 eV on a centre and 1 point on a share nine times in ten, but another choice of orbitals often changes a share by 10 to 60% of itself, and typically moves a centre by 0.1 eV, or by 0.3 for an early metal's d and 0.7 for a metal's p."}, "notes": ["Our DFT code projects the states on free atoms' orbitals, made orthogonal by Löwdin's method, and our own script averages over energy, so counts and shares are approximate.", "A shell's centre is the mean energy of the middle 80% of its filled states, over all its element's atoms, and its marks are the means around their 10% and 90% points. Its count includes its share of the bonds, so a formally empty shell has one too.", "Energies are from the Fermi level, and states are counted down to −12 eV, or −17 for As 4s and As 4p. A shell may have gaps between its marks, so its centre is a mean and needn't be a level. Weight in a distant band can pull a mark far out, and the centre too.", "Densities of states are of both spins, and are converged to about 5%, except beside narrow peaks and in dips. Those at the Fermi level are averaged over about 0.1 eV, so beside a steep edge they take in its tail.", "The rest of the states lies in shells that aren't named, such as most elements' outer s, or in no orbital, as between the atoms. Most metals' empty p shells aren't projected on, so their neighbours' counts and shares take in part of that weight.", "The empty d shell of Ca is projected on for the shares, and not for the counts.", "The d shell of Ca is wide enough to take in part of the neighbours' states, so its weight at the Fermi level can be too high."], "structure": {"cell": {"a": 11.624, "b": 4.16, "c": 11.819}, "sites": [["Ca", "4c", 0.058, 0.25, 0.1234], ["Ca", "4c", 0.2144, 0.25, 0.8017], ["Ca", "4c", 0.3814, 0.25, 0.0501], ["Rh", "4c", 0.1278, 0.25, 0.3642], ["As", "4c", 0.3061, 0.25, 0.4878], ["As", "4c", 0.483, 0.25, 0.8087]], "relaxed_in": "r²SCAN", "starting_structure": "a calculated one from the Alexandria database"}, "values": {"filled_shells": {"Rh 4d": {"electrons_per_atom": 8.8, "centre_eV": -2.04, "lower_mark_eV": -3.7, "upper_mark_eV": -0.6}, "As 4s": {"electrons_per_atom": 1.7, "centre_eV": -10.65, "lower_mark_eV": -11.1, "upper_mark_eV": -8.8}, "As 4p": {"electrons_per_atom": 4.6, "centre_eV": -2.56, "lower_mark_eV": -4.0, "upper_mark_eV": -0.6}}, "states_at_the_fermi_level_per_eV_per_atom": 0.32, "mean_states_per_eV_per_atom_in_ranges_from_the_fermi_level": {"−1.5 to 0 eV": 0.73, "−0.3 to 0 eV": 0.42, "0 to 0.3 eV": 0.24, "0 to 1.5 eV": 0.33}, "shares_at_the_fermi_level_percent": {"Rh 4d": 40, "As 4p": 32, "Ca 3d": 20, "As 4s": 1, "the rest": 8}, "states_at_the_fermi_level_per_eV_per_atom_of_its_element": {"Ca 3d": 0.13, "Rh 4d": 0.76, "As 4s": 0.014, "As 4p": 0.3}}, "ground_state": {"method": "r²SCAN", "program": "our DFT code", "energy_above_hull_meV_per_atom": 59, "magnetic_order": "none"}, "notes_on_the_results": {"notes": ["Within 1.5 eV of the Fermi level the density of states, per eV and atom and averaged over about 0.1 eV, is highest (0.97) at −1.35 eV. It stays above half of that from −2.12 to −0.23 eV, which reaches beyond those 1.5 eV. Within 1.5 eV of the Fermi level it is lowest (0.15) at +1.45 eV."]}, "run_times": {"this_property": ["Our DFT code, r²SCAN single point with density of states, 2 runs (24 atoms, 81 k-points, 576-point k-mesh for the density of states): 2.7 to 3.3 min each on 16 vCPUs (Intel Xeon).", "Of these, the runs added for the analysis of the shells (methods run: r²SCAN) used 43 vCPU-minutes.", "Of these, the runs added for the analysis of the Fermi level (methods run: r²SCAN) used 52 vCPU-minutes.", "A calculation may also rest on runs that weren't added for it."]}}